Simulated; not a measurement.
{"material": "amorphous SiO₂/largely crystalline HfO₂ with an oxide layer of 75% Ta and 25% Ba", "family": "dipole layers between amorphous silica and largely crystalline hafnia", "design": {"dopant": "Ta", "codopant": "Ba", "share": 25}, "added_cations_1e14_per_cm2": {"Ba": 1.81, "Ta": 5.44}, "method": "Learned potentials made this structure. NEP89 quenched the two films, and PET-MAD relaxed them, and then, with every mass set to 25 u, melted the middle of the stack at 5000 K, held it at 3200 K for 4.5 ps, cooled it to 1400 K in 9 ps and then to 100 K, and relaxed it. r²SCAN at 500 eV (PAW, Γ point, dipole correction) then relaxed it for up to 12 steps, towards 0.12 eV/Å. Atoms tagged 0 stayed where the potentials put them, and those tagged 2 moved as one body. The undoped stacks' and crystalline oxides' values were calculated beforehand in the DFT code, with the same PAW files. A threshold shift is the vacuum step of a blank, which is the same stack with a layer of HfO₂, less this stack's.", "check_against_measurements": "This method missed its check: for six elements, differences between mean shifts were 0.32 V off, where 0.25 was allowed and predicting no change gives 0.44. That supports a large change's direction, and not its size. The other quantities are unchecked. No measured shift was compared for Ba.", "limits": "There is no silicon channel, gate metal or fixed charge, and the layer was put at the interface by hand. The potentials have no explicit long-range electrostatics. PET-MAD's energies favour large dipoles more than r²SCAN's do, so it probably exaggerates differences between layers. The slab's free faces can set its gap. The melt's height is fixed by an assumed volume for each oxide, which the added thickness mostly repeats.", "note": "This is one small glass. Its step scatters from glass to glass by 0.6 to 1.2 V, depending on the layer, so only the mean of many is a prediction. A state's shares are as the DFT code divides it among the atoms, and another division would give other shares.", "zero_of_the_shifts": "The blank only adds HfO₂ to HfO₂, which should shift nothing, yet its vacuum step lies 0.26 ± 0.05 V from that of the stack with no layer, for an unknown cause. So the zero of these shifts is unsure by about that much, and those from the blank were mostly more negative than the measured ones.", "threshold_shift_of_all_cells_V": {"mean": -0.51, "standard_error": 0.082, "cells": 127, "mean_from_the_stack_with_no_layer": -0.246}, "r2SCAN": {"vacuum_step_hafnia_less_silica_eV": -0.891, "slab_gap_eV": 3.775, "highest_filled_state_shares": {"O": 0.91, "Si": 0.05, "Hf": 0.0, "Ba": 0.03, "Ta": 0.01}, "lowest_empty_state_shares": {"O": 0.4, "Si": 0.01, "Hf": 0.02, "Ba": 0.01, "Ta": 0.56}, "threshold_shift_V": -0.702, "largest_force_left_eV_per_angstrom": 0.09, "dopants": {"Ba": {"effective_coordination_number": 6.01, "oxygen_bond_angstrom": 2.748, "share_of_its_oxygens_on_Si": 0.56, "share_of_its_oxygens_on_Hf": 0.19}, "Ta": {"effective_coordination_number": 4.7, "oxygen_bond_angstrom": 1.921, "share_of_its_oxygens_on_Si": 0.22, "share_of_its_oxygens_on_Hf": 0.39}}, "Si_O_Si_bridges": 45, "oxygens_on_one_Si": 6, "O_O_bonds": 0}, "structure_from_the_learned_potentials": {"cell_angstrom": [10.5, 10.5, 30.0], "elements": "O O O Si O Si O Si O O O Si Si O Si O Si O O Si O O O Si Si O O O Si Si O Si O Si O Si O Si O Si O O Si O Si O O O O Si O O O O O O O O O O Si O Si O Si O O O O O Si O O O O O Hf O Hf Hf Hf Hf O O O O Hf O O Hf O O Hf O O Hf O O Hf O O O Hf O O O O Hf O Hf Hf O O O Hf O Hf O Hf O Hf O O Hf O O O O O O O O O O Hf Hf O Hf O Hf O O Hf O O Ba O Ta Ba O O Ta O O O O O O O O O O Ta Ta O Ta O O Ta", "tags": "0001011001011100000101101101110001101010100110110100101011000011010100011111211122112121222222122211211121212212221112121112222121121121221221121111111111111111111111111", "positions_angstrom": [[5.747, 2.725, 7.764], [1.735, 3.892, 5.796], [0.318, 4.396, 7.942], [6.13, 3.241, 9.214], [6.294, 5.914, 7.624], [3.869, 4.537, 10.842], [10.259, 4.118, 10.321], [0.259, 4.372, 6.315], [9.318, 0.576, 5.534], [7.18, 5.769, 12.821], [5.131, 6.697, 5.529], [9.542, 8.633, 11.522], [0.899, 4.877, 9.412], [0.402, 2.704, 12.304], [8.843, 1.992, 6.194], [10.344, 5.91, 5.912], [7.461, 5.685, 8.727], [9.013, 8.357, 6.174], [1.593, 8.544, 7.898], [6.73, 9.192, 11.045], [6.5, 4.325, 5.574], [5.654, 9.097, 9.828], [9.783, 9.743, 12.589], [5.953, 2.95, 6.175], [1.435, 8.016, 9.435], [6.208, 8.002, 12.037], [3.918, 0.04, 8.761], [9.501, 4.693, 13.191], [8.734, 6.122, 13.311], [4.221, 8.961, 9.113], [9.634, 3.344, 5.704], [9.035, 6.769, 6.376], [1.346, 0.962, 8.567], [0.306, 3.802, 13.542], [4.714, 5.822, 11.517], [6.416, 5.857, 5.995], [0.374, 8.706, 10.461], [2.049, 9.017, 6.416], [6.295, 2.029, 10.233], [10.226, 0.905, 8.597], [7.017, 6.308, 10.168], [4.352, 7.884, 7.867], [3.193, 3.701, 6.524], [0.913, 6.494, 9.376], [6.241, 6.428, 11.615], [0.735, 9.336, 5.558], [2.946, 8.387, 10.022], [2.396, 4.634, 10.076], [9.304, 1.963, 7.763], [6.945, 1.735, 11.687], [8.743, 6.346, 7.949], [9.842, 10.011, 7.87], [8.776, 6.415, 14.937], [4.4, 3.028, 5.611], [8.235, 8.82, 10.548], [3.531, 5.275, 7.005], [4.891, 4.15, 9.658], [3.716, 3.437, 11.986], [7.236, 1.981, 5.859], [2.794, 10.474, 6.523], [9.833, 9.723, 6.27], [7.792, 6.409, 5.421], [9.841, 2.722, 11.048], [8.37, 2.534, 11.667], [3.943, 6.858, 6.631], [10.026, 1.353, 10.156], [7.516, 4.09, 9.044], [9.408, 7.154, 12.271], [2.828, 7.73, 5.818], [3.059, 2.506, 7.646], [2.815, 0.906, 7.876], [6.878, 0.123, 11.789], [5.867, 2.091, 17.348], [3.98, 2.685, 18.968], [4.88, 1.171, 14.984], [3.288, 5.245, 18.64], [0.482, 5.584, 24.149], [2.283, 0.164, 20.593], [9.447, 3.918, 19.249], [0.526, 1.207, 20.481], [2.233, 8.248, 23.044], [7.481, 5.585, 24.149], [5.812, 0.286, 20.652], [7.428, 7.878, 18.797], [7.482, 6.837, 22.565], [7.603, 10.465, 18.886], [9.231, 8.248, 23.047], [5.772, 2.773, 20.846], [7.48, 4.113, 22.761], [5.728, 2.997, 23.051], [0.48, 9.363, 22.761], [9.23, 4.437, 24.576], [7.483, 0.332, 24.155], [7.479, 1.586, 22.573], [9.329, 2.685, 20.947], [0.481, 0.332, 24.155], [5.736, 9.685, 24.576], [2.231, 4.435, 24.579], [2.189, 3.628, 18.917], [2.224, 2.725, 20.842], [7.484, 9.366, 22.758], [9.305, 0.152, 20.649], [7.244, 6.701, 20.454], [10.477, 2.976, 14.895], [5.726, 1.629, 24.527], [10.203, 7.283, 18.561], [2.23, 6.877, 24.517], [0.266, 6.653, 20.43], [5.731, 6.88, 24.519], [3.98, 5.584, 24.147], [5.805, 3.625, 18.843], [3.978, 4.111, 22.759], [9.229, 9.684, 24.579], [9.233, 1.627, 24.527], [2.536, 9.124, 19.171], [9.191, 8.018, 20.878], [5.859, 9.333, 19.168], [2.229, 1.625, 24.53], [9.114, 9.145, 19.178], [5.729, 4.439, 24.573], [4.04, 1.358, 20.508], [5.899, 5.51, 19.664], [2.757, 1.067, 16.848], [2.229, 2.994, 23.054], [0.481, 6.836, 22.564], [3.982, 6.837, 22.564], [2.234, 9.682, 24.574], [4.213, 3.959, 14.728], [9.234, 6.878, 24.521], [8.921, 5.461, 20.412], [1.861, 7.892, 20.609], [0.481, 1.584, 22.572], [0.806, 4.91, 19.657], [5.959, 8.176, 20.928], [9.229, 2.997, 23.053], [4.605, 6.31, 17.817], [3.978, 1.586, 22.572], [5.734, 8.248, 23.045], [0.438, 2.48, 18.877], [3.983, 0.332, 24.154], [3.986, 9.364, 22.76], [4.09, 0.031, 18.867], [7.574, 1.367, 20.463], [0.481, 4.112, 22.762], [2.066, 3.585, 16.667], [1.518, 0.135, 12.246], [6.186, 2.423, 12.944], [9.801, 6.532, 16.662], [7.036, 3.646, 15.304], [5.863, 4.855, 17.215], [5.616, 9.676, 17.048], [2.741, 4.844, 15.352], [10.441, 1.019, 16.739], [4.019, 0.682, 12.318], [2.392, 2.057, 14.122], [1.267, 10.369, 14.994], [9.627, 8.587, 16.54], [3.652, 6.313, 16.038], [9.148, 4.945, 17.456], [0.493, 9.991, 18.771], [2.098, 8.735, 17.242], [1.61, 4.76, 13.78], [4.707, 0.757, 16.789], [4.23, 2.112, 13.334], [0.919, 6.081, 16.091], [0.618, 9.709, 16.644], [4.263, 7.994, 18.842], [7.688, 2.893, 19.014], [1.365, 1.804, 15.709]]}, "structure_after_r2SCAN": {"cell_angstrom": [10.5, 10.5, 30.0], "elements": "O O O Si O Si O Si O O O Si Si O Si O Si O O Si O O O Si Si O O O Si Si O Si O Si O Si O Si O Si O O Si O Si O O O O Si O O O O O O O O O O Si O Si O Si O O O O O Si O O O O O Hf O Hf Hf Hf Hf O O O O Hf O O Hf O O Hf O O Hf O O Hf O O O Hf O O O O Hf O Hf Hf O O O Hf O Hf O Hf O Hf O O Hf O O O O O O O O O O Hf Hf O Hf O Hf O O Hf O O Ba O Ta Ba O O Ta O O O O O O O O O O Ta Ta O Ta O O Ta", "tags": "0001011001011100000101101101110001101010100110110100101011000011010100011111211122112121222222122211211121212212221112121112222121121121221221121111111111111111111111111", "positions_angstrom": [[5.747, 2.725, 7.764], [1.735, 3.892, 5.796], [0.318, 4.396, 7.942], [6.139, 3.233, 9.211], [6.294, 5.914, 7.624], [3.864, 4.532, 10.808], [10.254, 4.073, 10.295], [0.259, 4.372, 6.315], [9.318, 0.576, 5.534], [7.176, 5.678, 12.717], [5.131, 6.697, 5.529], [9.52, 8.576, 11.459], [0.897, 4.85, 9.41], [0.426, 2.618, 12.23], [8.843, 1.992, 6.194], [10.344, 5.91, 5.912], [7.461, 5.685, 8.727], [9.013, 8.357, 6.174], [1.593, 8.544, 7.898], [6.73, 9.153, 11.025], [6.5, 4.325, 5.574], [5.644, 9.076, 9.821], [9.762, 9.649, 12.559], [5.953, 2.95, 6.175], [1.434, 7.988, 9.419], [6.218, 7.971, 12.028], [3.918, 0.04, 8.761], [9.536, 4.621, 13.058], [8.735, 6.034, 13.173], [4.213, 8.959, 9.111], [9.634, 3.344, 5.704], [9.035, 6.769, 6.376], [1.346, 0.962, 8.567], [0.345, 3.738, 13.442], [4.677, 5.84, 11.472], [6.416, 5.857, 5.995], [0.349, 8.678, 10.405], [2.049, 9.017, 6.416], [6.324, 1.992, 10.189], [10.226, 0.905, 8.597], [6.992, 6.323, 10.138], [4.352, 7.884, 7.867], [3.193, 3.701, 6.524], [0.922, 6.466, 9.373], [6.216, 6.406, 11.58], [0.735, 9.336, 5.558], [2.938, 8.371, 10.014], [2.398, 4.601, 10.036], [9.304, 1.963, 7.763], [6.951, 1.684, 11.647], [8.743, 6.346, 7.949], [9.842, 10.011, 7.87], [8.777, 6.335, 14.783], [4.4, 3.028, 5.611], [8.219, 8.789, 10.486], [3.531, 5.275, 7.005], [4.909, 4.148, 9.647], [3.724, 3.428, 11.934], [7.236, 1.981, 5.859], [2.794, 10.474, 6.523], [9.833, 9.723, 6.27], [7.792, 6.409, 5.421], [9.833, 2.676, 11.024], [8.37, 2.492, 11.668], [3.943, 6.858, 6.631], [9.991, 1.298, 10.148], [7.516, 4.09, 9.044], [9.396, 7.063, 12.126], [2.828, 7.73, 5.818], [3.059, 2.506, 7.646], [2.815, 0.906, 7.876], [6.896, 0.078, 11.764], [5.956, 1.878, 17.029], [4.085, 2.459, 18.672], [4.777, 0.908, 14.757], [3.392, 5.025, 18.29], [0.577, 5.336, 23.857], [2.384, -0.072, 20.329], [9.548, 3.688, 18.977], [0.624, 0.965, 20.192], [2.328, 8.0, 22.752], [7.576, 5.336, 23.857], [5.9, 0.057, 20.367], [7.529, 7.64, 18.494], [7.578, 6.589, 22.274], [7.694, 10.243, 18.606], [9.326, 8.0, 22.755], [5.876, 2.538, 20.547], [7.575, 3.865, 22.469], [5.824, 2.749, 22.759], [0.576, 9.115, 22.47], [9.325, 4.188, 24.284], [7.578, 0.084, 23.863], [7.574, 1.338, 22.282], [9.421, 2.445, 20.651], [0.577, 0.083, 23.864], [5.831, 9.437, 24.285], [2.326, 4.186, 24.287], [2.293, 3.414, 18.646], [2.331, 2.489, 20.557], [7.579, 9.117, 22.466], [9.395, -0.082, 20.371], [7.353, 6.466, 20.163], [10.5, 2.922, 14.794], [5.821, 1.381, 24.236], [10.299, 7.072, 18.328], [2.325, 6.629, 24.225], [0.361, 6.41, 20.18], [5.826, 6.631, 24.227], [4.075, 5.336, 23.855], [5.908, 3.397, 18.548], [4.073, 3.863, 22.467], [9.324, 9.435, 24.288], [9.328, 1.379, 24.236], [2.632, 8.892, 18.91], [9.278, 7.781, 20.595], [5.956, 9.107, 18.892], [2.324, 1.376, 24.238], [9.206, 8.926, 18.901], [5.824, 4.19, 24.281], [4.13, 1.138, 20.226], [6.005, 5.281, 19.367], [2.751, 0.907, 16.674], [2.324, 2.746, 22.762], [0.576, 6.588, 22.272], [4.077, 6.589, 22.272], [2.329, 9.434, 24.282], [4.197, 3.766, 14.618], [9.329, 6.629, 24.229], [9.025, 5.221, 20.142], [1.956, 7.649, 20.326], [0.576, 1.336, 22.28], [0.907, 4.695, 19.361], [6.072, 7.938, 20.63], [9.324, 2.748, 22.761], [4.735, 6.11, 17.536], [4.073, 1.337, 22.28], [5.829, 8.0, 22.753], [0.545, 2.26, 18.602], [4.079, 0.083, 23.863], [4.081, 9.116, 22.469], [4.174, -0.183, 18.593], [7.667, 1.137, 20.172], [0.576, 3.863, 22.47], [2.079, 3.416, 16.471], [1.537, 0.0, 12.143], [6.167, 2.351, 12.891], [9.831, 6.358, 16.48], [7.248, 3.425, 15.118], [5.977, 4.648, 16.928], [5.672, 9.484, 16.772], [2.766, 4.734, 15.203], [10.445, 0.824, 16.501], [4.006, 0.679, 12.048], [2.35, 1.911, 13.93], [1.31, 10.206, 14.783], [9.669, 8.436, 16.381], [3.744, 6.203, 15.778], [9.175, 4.748, 17.216], [0.59, 9.806, 18.52], [2.181, 8.54, 16.987], [1.661, 4.684, 13.608], [4.737, 0.555, 16.58], [4.203, 2.015, 13.198], [0.944, 5.907, 15.892], [0.692, 9.524, 16.421], [4.355, 7.778, 18.581], [7.789, 2.662, 18.715], [1.37, 1.66, 15.55]]}, "run_times": ["melt and quench of 2 cells with the learned potential PET-MAD, 64 runs (169 atoms): 2,035 to 5,130 s each on 4 vCPUs (AMD EPYC, Intel Xeon).", "r²SCAN relaxation, 128 runs (169 atoms): 124 to 1,449 s each on 16 vCPUs (AMD EPYC, Intel Xeon).", "HSE06 single point, 4 runs (169 atoms): 440 to 736 s each on 16 vCPUs (AMD EPYC, Intel Xeon)."]}